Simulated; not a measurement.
{"formula": "Zn4B6O13", "space_group": "I-43m", "property": "point defect", "of": {"defect": "C on O's site", "site": ["O", "2a", 0, 0, 0]}, "method": {"name": "r²SCAN supercell at one k-point, searched from several starting structures in PBEsol, relaxed in VASP, given its energies by single points in our DFT code, corrected for its size, and set against HSE06's band edges", "program": "VASP 6.6.1 for the supercells' structures, with our DFT code for their energies, our DFT code for the band edges and the permittivity, and pydefect 0.10.1 for the correction", "known_error": "Twenty-four acceptors' levels were 0.26 eV from measured ones on average, and mostly too deep, and localised holes were up to 0.8 eV too deep; formation energies were 0.5 eV off for Schottky and Frenkel pairs, nearly all in halides, and a like calculation of neutral oxygen vacancies was 0.8 eV off. All those tests but the oxygen vacancies' had VASP's energies for the supercells, and not our DFT code's. The cells weren't relaxed again in our DFT code, which would usually change the energies only slightly."}, "notes": ["The remaining notes are on the crystal's structure and ground state.", "The gap in r²SCAN is typically 20 to 30% too narrow, by our tests."], "values": {"host_band_gap_eV": 5.48, "stable_charges": null, "transition_levels": [{"charges": "+4/+3", "above_valence_band_eV": null, "below_conduction_band_eV": null}, {"charges": "+3/+2", "above_valence_band_eV": 1.31, "below_conduction_band_eV": 4.17}, {"charges": "+2/0", "above_valence_band_eV": 1.64, "below_conduction_band_eV": 3.84}, {"charges": "0/-1", "above_valence_band_eV": null, "below_conduction_band_eV": null}, {"charges": "-1/-2", "above_valence_band_eV": 4.22, "below_conduction_band_eV": 1.26, "kind": "hole localised at the defect"}], "formation_energy_with_fermi_level_at_valence_band_top_eV": {"+4": null, "+3": -0.86, "+2": null, "0": 3.73, "-1": 6.29, "-2": 10.51}, "formation_energy_with_fermi_level_in_mid_gap_eV": 3.56, "growth_for_these_energies": {"favours_the_defect": "most", "chemical_potentials_from_elements_at_0_K_eV": {"C": 0.0, "O": -3.65}, "in_equilibrium_with": ["elemental C", "elemental Zn", "solid ZnB₄O₇ from the Materials Project"]}, "unpaired_electrons": {"+4": null, "+3": 1, "+2": null, "0": 2, "-1": 1, "-2": 0}}, "structure": {"cell": {"a": 7.462}, "sites": [["Zn", "8c", 0.1527, 0.1527, 0.1527], ["B", "12d", 0.25, 0.5, 0], ["O", "2a", 0, 0, 0], ["O", "24g", 0.14, 0.14, 0.4151]], "relaxed_in": "r²SCAN", "starting_structure": "a measured one from the Crystallography Open Database"}, "ground_state": {"method": "r²SCAN", "program": "our DFT code", "energy_above_hull_meV_per_atom": 0, "magnetic_order": "none"}, "notes_on_the_results": {"notes": ["Charges from +4 to −2 were calculated, in a supercell of 92 atoms whose images lie 10.6 Å apart. There, at one mean-value k-point, away from Γ, VASP relaxed 23 defect structures with PBEsol, and then, with r²SCAN, the best at each charge that the defect held. A relaxation stops, often at its first step in the second functional, once it is predicted to gain under 4 meV more in the first or 8 meV in the second, and that gain is counted. One that runs out of steps may have up to 50 meV left. The size correction (after Kumagai and Oba) uses a static permittivity of 7.3. Of two sites it is on the one that is lowest at a charge of −2, by 2.81 eV in PBEsol. Its other charges were started only there, and on another site its levels may differ.", "Aligned by the mean electrostatic potential, HSE06's valence-band top lies 0.92 eV below r²SCAN's, and its conduction-band bottom 0.46 eV above r²SCAN's, whose gap is 4.10 eV with the supercell's settings. Unless it is said below, a deep level stays put while those edges move, so its depth changes by that edge's shift.", "The formation energies and levels are from single points in our DFT code with r²SCAN, at the same k-point, on the structures that VASP relaxed: the perfect cell's and the defect's at charges of +4, +3, +2, +1, 0, −1 and −2, and also as the trapped hole distorts it. The elements' energies are our DFT code's too, as the chemical potentials are. The structures, the spins, the orbitals that decide which states count and the relaxation that follows a capture are VASP's. So are r²SCAN's own gap and band edges above, and the energy by which the perfect crystal traps a carrier, which therefore compares only roughly with the energies here.", "The level (+2/0) takes more than one electron at once, but the energy at a charge of +1 isn't settled, so a negative U isn't shown. The level (0/−1) isn't settled, since if the localised hole comes out too deep, it comes out too near the valence band. The crossing (0/−2) doesn't depend on that, and lies 3.39 eV above the valence-band top. At the level (−1/−2) the hole is localised on and around one C (one with 4 Zn neighbours). Its energy is taken from the orbital that it empties, in the distorted cell with that orbital filled, since r²SCAN would spread it out, and moves with the valence-band top from r²SCAN to HSE06. In our tests holes that spread this far over their neighbours came out 0.2 to 0.3 eV too deep in a cell of the usual size.", "At a charge of −2, it has 4 Zn at 1.86 to 1.88 Å, where O had 4 Zn at 1.97 Å. At a charge of 0, with two unpaired electrons and 46% of the atoms' spin on one C, it has 4 Zn at 1.95 to 2.07 Å, where O had 4 Zn at 1.97 Å. At a charge of +2, it has 1 O at 1.16 Å and 1 Zn at 1.94 Å, where O had 4 Zn at 1.97 Å (of which 3 Zn are now 2.25 to 3.05 Å away), and lies 1.4 Å off the site, and one Zn atom has moved 1.2 Å off its site. At a charge of +3, with one unpaired electron and 55% of the atoms' spin on one O and one C, it has 1 O at 1.19 Å and 2 Zn at 2.00 to 2.05 Å, where O had 4 Zn at 1.97 Å (of which 2 Zn are now 2.74 Å away), and lies 0.7 Å off the site, and one O atom has moved 1.6 Å towards the defect's site. At a charge of +4, it has 1 O at 1.15 Å and 1 Zn at 1.99 Å, where O had 4 Zn at 1.97 Å (of which 3 Zn are now 2.30 to 3.16 Å away), and lies 1.0 Å off the site, and one O atom has moved 1.5 Å towards the defect's site. At a charge of −1 the defect has the localised hole. 31% of its orbital is on one C, with 52% in all on four Zn nearby. The C's 4 bonds to Zn, of 1.86 to 1.88 Å, lengthen by between 0.01 and 0.08 Å.", "Where this defect's charge is +4, +3 or +2, an atom has left its site, or a carrier lies some way off, so the defect has no clear centre. The size correction's point charge is then put at whichever of several places, among the defect's parts, makes the correction largest. One point charge describes so extended a defect only roughly, so those energies and their levels are less sure.", "This method gives each carrier all of its band edge's move from r²SCAN to HSE06, or none of it, though a carrier may really take a part. Carriers that several atoms near the defect share are given none, which may leave the calculated state too low at a charge of +4, +3, +1 and 0. So the energy at a charge of +4 or +1 turns on that, and isn't settled. That leaves the list of stable charges and the levels (+4/+3) and (0/−1) unsettled.", "By this method a hole also traps itself in the perfect crystal, by 0.63 eV, so no more than the rest of its depth binds it to the defect.", "These numbers aren't settled, and are only for information. Counted from the valence-band top, the runs put the level (+4/+3) at 0.12 eV and the level (0/−1) at 2.57 eV.", "O₂ is taken as no richer than at 1000 K and 1 bar, and all else is at 0 K. With the Fermi level near enough to the valence-band top, or less than 0.22 eV below the conduction-band bottom, its energy is below zero, so it would form until it had pushed the Fermi level back.", "The size correction reaches 4.2 eV, so the energy at a charge of +4 and +3 is less sure. By this method, the last hole at a charge of +4 is bound hardly more deeply, if at all, than one that traps itself in the perfect crystal, which gains 0.63 eV with its self-interaction avoided. So it may belong or pass to the host, and that charge may not be stable. No charge more positive than +4 was calculated, though it may reach one, so a level may be missing, and the formation energy too high. Each charge's spin was chosen at a k-point that splits degenerate levels, and in PBEsol unless another came close there, so a higher one may be the true one. Only the nearest neighbours are listed, so longer bonds may be left out. HSE06 often makes so wide a gap too narrow, by a few tenths of an eV or, in the widest, by over 2 eV, so levels may lie further from one edge or both than is given, and one just inside the true gap may be missed. The edges' error also passes into the formation energies of charged states, and of those with a shallow or localised carrier.", "With two or more holes, this defect may have a lower structure than the search found, since the atoms around it can then bond or move in more ways than were tried. So the values that this is likeliest to change aren't given, and the others are for the structures that were found."]}, "run_times": {"this_property": ["Our DFT code, r²SCAN single point (23 atoms, 4×4×4 k-mesh): 10 s on 4 vCPUs (AMD EPYC).", "Our DFT code, HSE06 single point with band energies (23 atoms, 3×3×3 k-mesh, bands at 1 k-point): 18 s on 16 vCPUs (AMD EPYC).", "Our DFT code, r²SCAN single point with band energies (23 atoms, 5×5×5 k-mesh, bands at 4 k-points): 12 s on 4 vCPUs (AMD EPYC).", "Our DFT code, r²SCAN DFPT Γ-point phonons, permittivity and Born charges with their ground state (23 atoms, 4×4×4 k-mesh, further k-points of its own for the field's response): 81 s on 4 vCPUs (AMD EPYC 9R45).", "pydefect, finite-size charge corrections, 34 runs: 2 to 4 s each on 4 vCPUs, summing to 93 s.", "Our DFT code, r²SCAN single point, 9 runs (92 atoms, 1 k-point): from 15 s (charged cell) to 4.0 min (spin-polarised, charged cell) on 4 vCPUs (Intel Xeon), summing to 7.1 min.", "Our DFT code, r²SCAN single point with band energies (23 atoms, 5×5×5 k-mesh, bands at 14 k-points): 23 s on 4 vCPUs (Intel Xeon).", "Its runs, timed or not, include those on the perfect crystal, and any on an element, but not those behind its hull of competing phases."]}}